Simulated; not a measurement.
{"film": "amorphous InGaZnO₄", "defect": "an oxygen vacancy", "method": "Plane-wave PAW DFT in VASP 6.6.1, with the potentials In_d, Ga_d_GW, Zn, O and H, at 450 eV, in a periodic amorphous cell of about 72 metal atoms, made self-consistent at the one k-point (¼, ¼, ¼). Each run begins with a rough one in PBEsol, which in a charged cell gives a BRMIX warning, as it starts from neutral atoms. Every run is a single point at a structure that r²SCAN relaxed in our DFT code, in a cell that a learned potential had quenched. A defect's structure is a minimum from a search about one site. It needn't be the lowest there, nor its charge the stable one. The cell has one defect for about 100 O, and a uniform background cancels any charge. Its O are matched to the perfect film's by the least movement, which also names any vacant site, and a distance from the defect is from the nearest of that site and its H. The O K edge is the absorption of X-rays by one O's 1s electron, in the dipole approximation, as the mean of three polarisations. The cell is made self-consistent, without spin, with a whole 1s electron or half of one taken from that O and from the cell, in the meta-GGA r²SCAN or LAK. With that density held, the empty levels are found at four special k-points. A line's energy is its level, plus the cost in total energy of the whole hole in the same functional, plus one constant for each method, which puts crystalline ZnO's highest peak at 537.6 eV, the median of seven published spectra, which span 1.1 eV. Lines are Gaussians, 1 eV wide at half height, and there are no vibrations or excitations of a second electron. Everything is for 528 to 548 eV. The edge is where the cross-section first reaches 0.25 Mb, the mean energy is weighted by it, and a peak is a maximum that stands out by 3% of the highest. An initial-state shift is the depth of r²SCAN's 1s level with no hole, less the mean in the perfect cell. For that, the levels of the half of the atoms that lie furthest from the defect are aligned with the perfect cell's. The O is the hydroxyl's, or at a vacancy the one within 4 Å whose level the vacancy changes most, up or down. It's compared with the O at the same site of the perfect film. A film's spectrum would be the mean over all its O. In, Ga and Zn count as bonded to O within 2.65, 2.35 and 2.5 Å, and to H within 2.45, 2.2 and 2.25, and H to O within 1.3.", "film's_making": "The film is modelled by 8 cubic, periodic and stoichiometric cells of 168 atoms, with no surface and no hydrogen of their own. A learned potential cooled each from a melt, at 10 K/ps from 1,900 to 700 K, at no pressure. r²SCAN relaxed the cells to zero pressure, though a cube keeps a shear stress of about 1 GPa, and aged them: it put a vacancy (neutral, and +2) or a proton at each O, or a hydride beside each metal atom, relaxed, undid that and relaxed again, and kept any form that was over 0.04 eV lower with no O–O or metal–metal bond. A wider search can still find lower ones. A sputtered or ALD film isn't made so, and its structure may differ.", "known_errors": "At three sites in r²SCAN with a whole hole, a 3×3×3 mesh in place of the four k-points changed the cross-section by 1% on average, and moved the edge and peaks by at most 0.1 eV, though a faint peak can come or go. No larger cell was tried, and no second code has repeated a spectrum.", "lab_check": "Six measured peaks of crystalline β-Ga₂O₃, In₂O₃ and Mg(OH)₂ were compared with our nearest ones. On the scale that we had fixed beforehand, from the highest peaks of ZnO and MgO, r²SCAN's with a whole hole were 1.0 eV off on average, or 30% of the peaks' spacing, which misses our bar of 15%. That matched different peaks of MgO, so after seeing the spectra we set the scale here on ZnO alone. On it the miss is 0.5 eV (15%) with a whole hole in either functional, which is no fresh test. Half a hole does as well on the oxides, but gives no separate first peak in the hydroxide. The heights weren't checked, and we found no measured spectrum of a film like these or of a defect.", "series": "O K edges: oxygen vacancies in amorphous InGaZnO₄", "cell": {"name": "cell 8, site 126", "atoms_with_no_defect": "In24 Ga24 Zn24 O96", "side_Å": 12.92, "film's_density_g/cm³": 5.84}, "charge": "0", "metals_about_the_vacant_site_in_the_perfect_film": "Ga2Zn", "atoms_within_4_Å_of_the_defect_or_described_below,_by_their_numbers_in_this_cell,_xyz_in_Å": "the vacant site: 0.00 0.00 0.00; Ga 43: 0.16 -1.10 -0.82; Ga 37: 0.71 1.27 -0.12; O 165: -0.75 2.14 -0.92; O 88: 0.07 -0.61 -2.67; O 87: 1.77 -2.03 -0.71; Zn 61: -1.32 0.90 -2.36; O 127: -1.15 -2.46 -0.88; O 144: 2.18 1.15 -1.43; In 13: 1.36 -1.05 2.38; O 99: -0.41 0.11 2.93; O 100: 1.26 2.33 1.32; O 97: -0.07 -2.41 1.86; O 128: 2.80 0.04 1.30; O 136: -2.90 -0.28 1.19; In 3: -3.02 -1.58 -0.49; In 18: 3.34 -0.72 -0.67; O 113: -3.00 -0.03 -1.89; In 1: -1.87 -1.43 2.71; Zn 56: 1.77 0.33 -3.21; Ga 26: -0.99 -3.67 0.87", "about_this_form": ["The film doesn't go back once this defect is undone, so its changes include a lasting rearrangement."], "O": "atom 88", "is": "the most changed O within 4 Å", "neighbours_(and_how_many_O_each_metal_has)": "Ga at 1.91 Å (3 O), Zn at 2.02 Å (4 O), Zn at 2.07 Å (4 O), Zn at 2.08 Å (4 O)", "from_the_defect_Å": 2.74, "in_the_perfect_film": "Ga at 1.79 Å (4 O), Zn at 1.93 Å (4 O), Zn at 1.94 Å (4 O)", "moved_from_there_Å": 0.44, "initial-state_shift_in_r²SCAN_eV": -0.09, "of_which_the_change_from_the_perfect_film_eV": 0.58, "absorption_in_the_perfect_film": {"cross-section_in_Mb_at_every_0.5_eV_from_528_eV": {"r²SCAN, whole hole": "0.00 0.00 0.00 0.00 0.00 0.02 0.04 0.10 0.19 0.31 0.43 0.61 0.81 0.90 0.92 0.93 0.92 0.91 0.96 1.01 0.99 0.89 0.73 0.55 0.47 0.47 0.47 0.45 0.40 0.33 0.30 0.30 0.28 0.29 0.33 0.38 0.37 0.33 0.31 0.34 0.37", "r²SCAN, half a hole": "0.00 0.00 0.00 0.00 0.02 0.04 0.07 0.13 0.20 0.26 0.34 0.49 0.66 0.78 0.86 0.90 0.92 0.97 1.08 1.19 1.26 1.20 0.98 0.76 0.73 0.70 0.66 0.61 0.50 0.42 0.39 0.36 0.35 0.38 0.42 0.43 0.39 0.36 0.36 0.40 0.42", "LAK, whole hole": "0.00 0.00 0.00 0.00 0.00 0.02 0.05 0.11 0.21 0.32 0.45 0.63 0.81 0.89 0.90 0.89 0.86 0.89 0.97 1.00 0.94 0.84 0.68 0.51 0.44 0.45 0.45 0.44 0.38 0.32 0.30 0.29 0.27 0.28 0.33 0.36 0.35 0.32 0.30 0.33 0.36"}, "peaks_in_eV_(and_Mb)": {"r²SCAN, whole hole": "537.6 (1.02), 545.7 (0.38)", "r²SCAN, half a hole": "538.1 (1.27), 545.2 (0.43)", "LAK, whole hole": "535.1 (0.90), 537.4 (1.00), 545.6 (0.36)"}, "edge_eV": {"r²SCAN, whole hole": 532.27, "r²SCAN, half a hole": 532.42, "LAK, whole hole": 532.19}, "mean_energy_eV": {"r²SCAN, whole hole": 538.6, "r²SCAN, half a hole": 538.99, "LAK, whole hole": 538.53}}, "absorption_with_the_defect": {"cross-section_in_Mb_at_every_0.5_eV_from_528_eV": {"r²SCAN, whole hole": "0.00 0.00 0.00 0.00 0.00 0.02 0.06 0.11 0.23 0.42 0.61 0.82 1.00 0.96 0.80 0.71 0.69 0.82 1.05 1.15 0.99 0.80 0.65 0.55 0.51 0.48 0.46 0.44 0.40 0.36 0.35 0.34 0.32 0.32 0.33 0.36 0.39 0.38 0.35 0.34 0.37", "r²SCAN, half a hole": "0.00 0.00 0.00 0.01 0.03 0.06 0.10 0.16 0.28 0.39 0.50 0.71 0.97 1.05 0.96 0.80 0.74 0.86 1.08 1.21 1.23 1.10 0.94 0.81 0.71 0.65 0.62 0.57 0.49 0.44 0.42 0.40 0.38 0.39 0.41 0.44 0.45 0.41 0.39 0.42 0.43", "LAK, whole hole": "0.00 0.00 0.00 0.00 0.01 0.03 0.06 0.12 0.26 0.45 0.63 0.84 0.97 0.88 0.73 0.66 0.68 0.81 1.02 1.10 0.96 0.78 0.62 0.53 0.49 0.46 0.43 0.41 0.38 0.35 0.34 0.33 0.31 0.30 0.32 0.35 0.38 0.37 0.34 0.33 0.37"}, "peaks_in_eV_(and_Mb)": {"r²SCAN, whole hole": "534.1 (1.01), 537.4 (1.15), 546.2 (0.39)", "r²SCAN, half a hole": "534.4 (1.05), 537.8 (1.24), 545.8 (0.45)", "LAK, whole hole": "534.0 (0.97), 537.4 (1.11), 546.1 (0.38)"}, "edge_eV": {"r²SCAN, whole hole": 532.07, "r²SCAN, half a hole": 531.87, "LAK, whole hole": 531.98}, "mean_energy_eV": {"r²SCAN, whole hole": 538.53, "r²SCAN, half a hole": 538.77, "LAK, whole hole": 538.48}}, "change_from_the_perfect_film_eV": {"edge": {"r²SCAN, whole hole": -0.2, "r²SCAN, half a hole": -0.55, "LAK, whole hole": -0.21}, "mean energy": {"r²SCAN, whole hole": -0.07, "r²SCAN, half a hole": -0.22, "LAK, whole hole": -0.04}}, "run_times": ["r²SCAN ground state, with core levels and field gradients, in VASP, 2 runs (167 to 168 atoms): 492 to 756 s each on 16 vCPUs (AMD EPYC).", "r²SCAN single point with a core hole, and its absorption at that density, in VASP, 2 runs (167 to 168 atoms): 1,544 to 2,351 s each on 16 vCPUs (AMD EPYC, Intel Xeon).", "r²SCAN single point with half a core hole, and its absorption at that density, in VASP, 2 runs (167 to 168 atoms): 1,877 to 2,769 s each on 16 vCPUs (AMD EPYC, Intel Xeon).", "LAK single point with a core hole, and its absorption at that density, in VASP, 2 runs (167 to 168 atoms): 1,897 to 2,740 s each on 16 vCPUs (AMD EPYC).", "LAK ground state, with core levels and field gradients, in VASP, 2 runs (167 to 168 atoms): 633 to 1,145 s each on 16 vCPUs (AMD EPYC)."]}